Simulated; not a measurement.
{"formula": "Ca3CuZn8", "space_group": "R3m", "property": "electric field gradients and quadrupole couplings", "method": {"name": "r²SCAN", "program": "dft", "known_error": "In our tests on 74 crystals, 83 quadrupole couplings of various elements lay typically 10% from the measured ones, and within 25% four times in five, though small ones can be far off."}, "notes": ["The gradients are for atoms at rest. Vzz is the tensor's principal value of largest size. A coupling is the size of eQVzz/h, for the isotope's tabulated quadrupole moment Q (Stone, IAEA, INDC(NDS)-0833, 2021). A site's number counts its element's sites in the structure's order."], "caution": "Some of these results are doubtful; see the notes after them.", "structure": {"cell": {"a": 5.36, "c": 26.108}, "sites": [["Ca", "3a", 0, 0, 0], ["Ca", "3a", 0, 0, 0.1272], ["Ca", "3a", 0, 0, 0.5103], ["Cu", "3a", 0, 0, 0.6393], ["Zn", "3a", 0, 0, 0.3147], ["Zn", "3a", 0, 0, 0.8167], ["Zn", "9b", 0.1668, 0.8332, 0.9008], ["Zn", "9b", 0.1685, 0.8315, 0.3962]], "relaxed_in": "r²SCAN", "starting_structure": "a calculated one from the Alexandria database"}, "values": {"sites": {"Ca1": {"Vzz_1e21_V_per_m2": 0.19, "asymmetry": 0.0, "isotope": "43Ca", "quadrupole_coupling_size_MHz": 0.187, "highest_NQR_line_MHz": 0.04}, "Ca2": {"Vzz_1e21_V_per_m2": -0.23, "asymmetry": 0.0, "isotope": "43Ca", "quadrupole_coupling_size_MHz": 0.225, "highest_NQR_line_MHz": 0.048}, "Ca3": {"Vzz_1e21_V_per_m2": 0.65, "asymmetry": 0.0, "isotope": "43Ca", "quadrupole_coupling_size_MHz": 0.637, "highest_NQR_line_MHz": 0.137}, "Cu": {"Vzz_1e21_V_per_m2": -0.78, "asymmetry": 0.0, "Vzz_axis": "along c", "isotope": "63Cu", "quadrupole_coupling_size_MHz": 4.16, "highest_NQR_line_MHz": 2.08}, "Zn1": {"Vzz_1e21_V_per_m2": -2.32, "asymmetry": 0.0, "isotope": "67Zn", "quadrupole_coupling_size_MHz": 6.84, "highest_NQR_line_MHz": 2.05}, "Zn2": {"Vzz_1e21_V_per_m2": 1.55, "asymmetry": 0.0, "isotope": "67Zn", "quadrupole_coupling_size_MHz": 4.57, "highest_NQR_line_MHz": 1.37}, "Zn3": {"Vzz_1e21_V_per_m2": 2.4, "asymmetry": 0.42, "isotope": "67Zn", "quadrupole_coupling_size_MHz": 7.09, "highest_NQR_line_MHz": 2.06}, "Zn4": {"Vzz_1e21_V_per_m2": -1.41, "asymmetry": 0.22, "isotope": "67Zn", "quadrupole_coupling_size_MHz": 4.17, "highest_NQR_line_MHz": 1.24}}}, "ground_state": {"method": "r²SCAN", "program": "dft", "energy_above_hull_meV_per_atom": 112, "magnetic_order": "none"}, "notes_on_the_results": {"notes": ["At Cu, a coarser mesh of k-points changes the gradient by 7%.", "By Löwdin's projections, Cu's d orbitals hold 9.82 electrons, and dxy + dx²−y² − (dxz + dyz)/2 − dz² is 0.00, with z along the axis of Vzz. These counts move charge from anions to cations, so they compare only between sites with like neighbours, and to about 0.03 electron. A positive imbalance makes Vzz more positive, but uneven p orbitals, which aren't counted, often outweigh it.", "At Ca1, Ca2, Ca3, Zn1, Zn2, Zn3 and Zn4, a coarser mesh of k-points may change the gradient by up to a quarter, or by 0.04 × 10²¹ V/m² where it is small."]}, "run_times": {"this_property": ["r²SCAN single point with electric field gradients (12 atoms, 864 k-points): 24 s on 16 vCPUs (Intel Xeon).", "r²SCAN single point with electric field gradients (12 atoms, 500 k-points): 65 s on 4 vCPUs (Intel Xeon).", "r²SCAN single point (12 atoms, 500 k-points): 88 s on 4 vCPUs (Intel Xeon).", "Together these used 17 vCPU-minutes."]}}